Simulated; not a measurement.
{"material": "amorphous Si₅₁B₃₁Al₁₈ oxide", "nominal_atomic_percent": {"Al": 6.53, "B": 11.25, "O": 63.7, "Si": 18.51}, "how_its_cells_were_made": "The learned potential PET-MAD-S 1.6 cooled 6 melts of about 101 atoms (starting temperature 4300 to 4500 K) at 120 K/ps, with its pressure corrected to DFT's, to 45% of their starting temperature, and then to 300 K in a few ps. VASP, in r²SCAN+rVV10 without spin, then relaxed each glass's atoms and volume at 0 K. Springs kept the hot anions from pairing. So fast a quench leaves more disorder than a real glass has, and the composition may really crystallise or unmix.", "cell": "Number 3 of 6. One cell's values scatter about the glass's.", "atoms_in_the_cell": {"Al": 7, "B": 11, "O": 65, "Si": 19}, "structure": {"method": "A learned potential's quench, last relaxed in r²SCAN+rVV10 by our DFT code.", "cubic_cell_side_angstrom": 11.517, "positions_angstrom": {"Al": [[4.3, 3.58, 5.18], [6.8, 2.57, 9.5], [1.28, 3.46, 9.25], [10.18, 7.17, 3.12], [9.92, 8.71, 10.48], [6.43, 5.89, 8.46], [8.83, 6.02, 5.7]], "B": [[7.16, 8.0, 10.5], [8.98, 0.95, 8.49], [9.57, 7.62, 8.14], [3.71, 8.21, 0.79], [11.11, 1.29, 9.62], [2.9, 0.67, 1.48], [0.68, 4.89, 0.16], [3.97, 3.0, 10.05], [7.74, 9.13, 8.59], [0.96, 10.65, 2.45], [3.44, 2.78, 2.81]], "O": [[0.66, 4.81, 3.3], [7.92, 1.78, 8.55], [5.57, 0.44, 7.59], [4.41, 9.32, 0.41], [6.71, 7.19, 9.55], [7.32, 5.97, 6.82], [1.83, 3.98, 7.65], [9.61, 8.94, 3.25], [10.05, 6.89, 7.03], [2.57, 4.48, 5.08], [0.56, 0.55, 10.28], [2.07, 11.21, 1.92], [0.13, 3.57, 5.64], [8.02, 9.07, 10.0], [6.93, 7.9, 0.3], [2.43, 10.24, 10.52], [9.62, 8.81, 0.64], [3.94, 9.91, 7.74], [2.21, 10.55, 5.87], [10.23, 3.26, 3.34], [4.98, 6.05, 7.51], [4.55, 2.79, 6.66], [6.4, 5.35, 0.62], [1.28, 5.97, 0.8], [8.65, 10.9, 4.96], [1.0, 6.07, 6.35], [6.16, 7.04, 2.65], [3.18, 4.13, 2.58], [10.51, 6.62, 4.75], [4.96, 2.31, 9.19], [6.81, 2.77, 11.23], [11.41, 2.44, 9.02], [9.83, 0.75, 9.55], [11.37, 4.04, 0.92], [5.4, 4.9, 5.08], [0.37, 8.62, 5.87], [2.45, 6.59, 3.16], [9.71, 1.79, 5.39], [1.31, 10.47, 8.25], [6.62, 4.45, 9.48], [8.12, 6.97, 4.38], [4.39, 7.02, 0.76], [9.19, 0.16, 7.38], [6.61, 9.67, 8.14], [2.83, 1.93, 1.96], [3.03, 0.85, 7.69], [11.15, 11.13, 5.69], [2.73, 2.67, 9.85], [4.47, 3.94, 10.91], [8.66, 8.6, 7.74], [3.83, 0.41, 0.51], [0.16, 7.75, 2.42], [5.01, 10.85, 9.94], [0.97, 10.08, 3.69], [9.83, 5.69, 2.31], [9.15, 4.35, 5.55], [4.16, 2.43, 3.89], [0.9, 4.7, 10.38], [11.32, 10.63, 1.71], [6.98, 9.27, 3.76], [9.92, 7.35, 9.38], [5.71, 7.48, 5.25], [2.42, 8.3, 1.2], [8.69, 10.83, 2.24], [11.35, 9.53, 10.15]], "Si": [[4.45, 1.62, 7.7], [2.62, 10.82, 7.4], [9.93, 9.83, 1.8], [6.72, 7.68, 4.01], [10.84, 4.44, 2.4], [5.28, 10.56, 8.37], [1.52, 7.13, 1.88], [5.74, 6.08, 6.09], [0.78, 10.09, 5.27], [1.0, 10.57, 9.86], [8.36, 10.06, 3.64], [9.68, 0.27, 5.86], [5.96, 6.83, 1.09], [6.07, 4.18, 11.11], [1.31, 4.47, 6.26], [11.37, 7.12, 6.0], [10.17, 3.28, 4.97], [3.89, 10.6, 11.1], [2.22, 5.03, 3.49]]}}, "density": {"method": "The volume that VASP's r²SCAN+rVV10 gave after the learned potential's quench.", "known_error": "It was 4% from the measured density (root mean square) in 45 oxide glasses and dense films.", "g_per_cm3": 2.05}, "thermal_conductivity": {"method": "Calculated by the harmonic theory of Allen and Feldman, in r²SCAN+rVV10 without spin, by our plane-wave PAW DFT code. That relaxed the cell's atoms again at its volume, to 0.003 eV/Å, and found its force constants by perturbation theory, at 500 eV and Γ. They were interpolated to 4×4×4 wavevectors, with the long-ranged forces of the Born charges. A mode's diffusivity sums its couplings to the others by the heat flux, and we gave that sum's delta function a Gaussian's standard deviation of 1.6 meV, which is four spacings of the lower half of the modes. The modes have Bose–Einstein statistics, and the structure is frozen at every temperature. Anharmonicity, the long free paths of sound waves, any electrons' heat and a film's interfaces are left out.", "known_error": "It usually reads low, and it failed its check on films. For about 55 bulk oxide glasses at room temperature, it gave a median 0.8 of the measured value, and 0.65 to 1.1 for eight in ten. About a quarter of those were measured as diffusivities, which we multiplied by our own heat capacities. For 19 oxide and nitride films the median was 0.8 too, but that range was 0.5 to 1.6, and it predicted the changes between one laboratory's films no better than assuming none. In–Zn and In–Ga–Zn oxides read 0.45 to 0.75, and no oxide of Hf or Zr could be checked. Other temperatures are nearly unchecked, and the cold values can be much lower still, as Si₃N₄'s was at 100 K.", "cautions": ["Some of these results are doubtful; see the notes after them."], "at_300_k_w_per_m_k": 0.696, "along_x_y_and_z_at_300_k_w_per_m_k": [0.577, 0.746, 0.764], "by_temperature_w_per_m_k": {"100 K": 0.352, "150 K": 0.481, "200 K": 0.574, "250 K": 0.643, "300 K": 0.696, "400 K": 0.769, "500 K": 0.817, "600 K": 0.849}, "notes_on_the_results": {"cautions": ["In this cell, some interpolated modes away from Γ are imaginary, and are left out."]}}, "dielectric_response": {"method": "Perturbation theory in r²SCAN+rVV10 by our DFT code, on a shifted 2×2×2 mesh, with the ions' part from the harmonic modes at Γ. One soft mode can dominate that part in a cell.", "known_error": "These weren't themselves checked against measurements. In 356 oxide cells both constants were a median 2% above those of a method in VASP, whose static constant erred by about 25% against measured oxides. That one was 1.6 to 1.8 times too high for five of nine films with much La or Zr, and only 0.4 to 0.6 of the four highest measured constants, those of Nb₂O₅, SrTa₂O₆, LaLuO₃ and a bismuth borate.", "electronic_dielectric_constant": 2.1, "static_dielectric_constant": 3.87, "mean_born_charges_e": {"Al": 2.66, "B": 2.18, "O": -1.56, "Si": 3.1}}, "run_times": ["r²SCAN+rVV10 relaxation, perturbation theory with a field and Allen–Feldman sums in our DFT code (102 atoms): 419 s on 16 vCPUs (AMD EPYC)."]}